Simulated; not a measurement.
{"formula": "MgAs2", "space_group": "I4_122", "property": "elastic stiffness", "method": {"name": "r²SCAN, from the stresses under strains of about 1% with the atoms relaxed, at 0 K", "program": "dft", "known_error": "In our tests of r²SCAN on semiconductors and insulators without moments, the bulk modulus was typically 6% from the measured one (167 crystals), and the shear modulus 4%, mostly too high (57)."}, "notes": ["The constants are the independent ones, in Voigt's notation, with x along a and y in the plane of a and b.", "The first three moduli are a polycrystal's, as Hill's means of Reuss's and Voigt's bounds, and they give the sound speeds and the Debye temperature. The hydrostatic bulk modulus is a single crystal's, in the limit of zero pressure. The minimum conductivity is Cahill's estimate of what vibrations alone would carry in the same solid fully disordered, at high temperature, and isn't the crystal's.", "An elastically stable crystal can still have unstable vibrations.", "The remaining notes are on the crystal's structure and ground state.", "The gap in r²SCAN is typically 20 to 30% too narrow, by our tests."], "caution": "Some of these results are doubtful; see the notes after them.", "values": {"bulk_modulus_GPa": 42.5, "shear_modulus_GPa": 20.4, "young_modulus_GPa": 52.8, "poisson_ratio": 0.29, "elastically_stable": true, "elastic_constants_GPa": {"C11": 52.0, "C12": 38.8, "C13": 29.2, "C33": 89.3, "C44": 26.8, "C66": 33.8}, "density_g_per_cm3": 3.98, "hydrostatic_bulk_modulus_GPa": 42.0, "bulk_modulus_bounds_GPa": [42.0, 43.1], "shear_modulus_bounds_GPa": [16.9, 23.9], "universal_anisotropy_index": 2.1, "bulk_over_shear_modulus": 2.08, "young_moduli_along_x_y_z_GPa": [22.3, 22.3, 70.5], "linear_compressibilities_along_x_y_z_per_TPa": [9.39, 9.39, 5.06], "longitudinal_sound_speed_km_per_s": 4.18, "transverse_sound_speed_km_per_s": 2.26, "mean_sound_speed_km_per_s": 2.53, "debye_temperature_K": 260, "minimum_lattice_thermal_conductivity_W_per_m_K": 0.58}, "structure": {"cell": {"a": 7.945, "c": 4.602}, "sites": [["Mg", "4a", 0, 0, 0], ["As", "8f", 0.4432, 0.25, 0.125]], "relaxed_in": "r²SCAN", "starting_structure": "a calculated one from the Alexandria database"}, "ground_state": {"method": "r²SCAN", "program": "dft", "energy_above_hull_meV_per_atom": 46, "magnetic_order": "none"}, "notes_on_the_results": {"notes": ["The crystal is so anisotropic that its polycrystal's shear modulus, and what follows from that, is only a rough guide.", "The remaining notes are on the crystal's structure and ground state.", "Only estimates put some other structures of this formula higher, so one may still be lower. They rest on stored DFT results in the DFT code's r²SCAN+rVV10, shifted by a fit to the scale of the DFT code's r²SCAN. Only the shift depends on structures that a learned potential relaxed."]}, "run_times": {"this_property": ["r²SCAN relaxation in a fixed cell for the elastic constants, 5 runs (6 atoms, 160 k-points): from 10 s (1 step) to 48 s (4 steps) on 4 vCPUs (AMD EPYC), summing to 2.3 min."]}}